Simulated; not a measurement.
{"formula": "YNi3Co4O12", "space_group": "Im-3", "property": "orbital make-up of the electronic states", "method": {"name": "r²SCAN+U (U = 2.4 eV on Ni and 2.3 eV on Co), with Löwdin's projections of the states", "program": "our DFT code", "known_error": "In our tests on eleven compounds of Cr to Ni, VASP's U, which acts on other orbitals than our DFT code's, gave the d states 1 to 9 points more of the valence edge, in one made the lowest empty state another band's, and moved the d states' centre up by up to 0.4 eV and the anion's p down by up to 0.6 in the five where those were compared, while another choice of orbitals often changes a share by 10 to 60% of itself."}, "notes": ["Our DFT code projects the states on free atoms' orbitals, made orthogonal by Löwdin's method, and our own script averages over energy, so counts and shares are approximate.", "A shell's centre is the mean energy of the middle 80% of its filled states, over all its element's atoms, and its marks are the means around their 10% and 90% points. Its count includes its share of the bonds, so a formally empty shell has one too.", "What a shell has below the lowest energy that is counted, as in the 2s bands of N, O and F, is left out, so its count can be short.", "Energies are from the valence-band top, and states are counted down to −12 eV. A shell may have gaps between its marks, so its centre is a mean and needn't be a level. Weight in a distant band can pull a mark far out, and the centre too.", "The U lowers the filled states of the shell that it acts on and raises the empty ones, so these figures depend on its size.", "The shares of the highest filled and the lowest empty state are means over any states that are degenerate with them. Those within 0.3 eV can differ, since a flatter band nearby can outweigh that state.", "The rest of the states lies in shells that aren't named, such as most elements' outer s, or in no orbital, as between the atoms. Most metals' empty p shells aren't projected on, so their neighbours' counts and shares take in part of that weight.", "The d shell of Y is wide enough to take in part of the neighbours' states, so its weight in the filled states can be too high.", "The remaining notes are on the crystal's structure and ground state.", "A non-collinear magnetic order, of which none was calculated, may be lower.", "In our tests on oxides, the gap in r²SCAN with a U missed measured ones by 0.5 eV on average, and was about as often too wide as too narrow.", "r²SCAN+U can choose the wrong magnetic order, or give one to a crystal that really has none."], "caution": "The crystal's structure or ground state is in some doubt; see the notes after the results.", "structure": {"cell": {"a": 7.111}, "sites": [["Y", "2a", 0, 0, 0], ["Ni", "6b", 0, 0.5, 0.5], ["Co", "8c", 0.25, 0.25, 0.25], ["O", "24g", 0, 0.1761, 0.3064]], "relaxed_in": "r²SCAN+U (U = 2.4 eV on Ni and 2.3 eV on Co)", "starting_structure": "a calculated one from the Open Quantum Materials Database"}, "values": {"filled_shells": {"Y 4d": {"electrons_per_atom": 1.1, "centre_eV": -3.47, "lower_mark_eV": -6.4, "upper_mark_eV": -0.7}, "Ni 3d": {"electrons_per_atom": 8.0, "centre_eV": -3.85, "lower_mark_eV": -6.0, "upper_mark_eV": -1.9}, "Co 3d": {"electrons_per_atom": 7.1, "centre_eV": -2.66, "lower_mark_eV": -5.6, "upper_mark_eV": -0.5}, "O 2p": {"electrons_per_atom": 5.0, "centre_eV": -3.47, "lower_mark_eV": -6.2, "upper_mark_eV": -0.6}}, "shares_within_0.3_eV_of_the_valence_band_top_percent": {"O 2p": 61, "Co 3d": 34, "Ni 3d": 2, "Y 4d": 1, "the rest": 1}, "shares_within_0.3_eV_of_the_conduction_band_bottom_percent": {"O 2p": 47, "Ni 3d": 32, "Co 3d": 14, "Y 4d": 1, "the rest": 5}, "shares_of_the_highest_filled_state_percent": {"O 2p": 61, "Co 3d": 36, "Y 4d": 1, "Ni 3d": 1, "the rest": 1}, "shares_of_the_lowest_empty_state_percent": {"Co 3d": 37, "O 2p": 28, "Ni 3d": 26, "Y 4d": 1, "the rest": 8}, "other_spins_edge_below_the_valence_band_top_eV": 0.01, "other_spins_edge_above_the_conduction_band_bottom_eV": 0.02, "top_and_bottom_have_opposite_spins": false}, "ground_state": {"method": "r²SCAN+U", "program": "our DFT code", "energy_above_hull_meV_per_atom": 68, "magnetic_order": "ferrimagnetic"}, "notes_on_the_results": {"notes": ["The remaining notes are on the crystal's structure and ground state.", "The electrons with a U may settle in several states, and this is the lowest that a search found in this cell."]}, "run_times": {"this_property": ["Our DFT code, r²SCAN+U single point with density of states (20 atoms, 5×5×5 k-mesh, 11×11×11 k-mesh for the density of states, spin-polarised): 73 s on 16 vCPUs (Intel Xeon)."]}}